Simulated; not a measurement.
{"formula": "C12H10Cl2N2S2", "space_group": "Cc", "property": "electric field gradients and quadrupole couplings", "method": {"name": "r²SCAN+rVV10", "program": "dft", "known_error": "In our tests on 74 crystals, 83 quadrupole couplings of various elements lay typically 10% from the measured ones, and within 25% four times in five, though small ones can be far off."}, "notes": ["The gradients are for atoms at rest. Vzz is the tensor's principal value of largest size. A coupling is the size of eQVzz/h, for the isotope's tabulated quadrupole moment Q (Stone, IAEA, INDC(NDS)-0833, 2021). A site's number counts its element's sites in the structure's order.", "Our tests had no ²H, and no ¹⁴N in a molecule. Where water or a CH₃, NH₃ or NH₄ group turns, a measured coupling is an average, and can be far smaller.", "The remaining notes are on the crystal's structure and ground state.", "In a crystal of molecules, the gap in r²SCAN+rVV10 was typically 35 to 45% narrower than by G₀W₀ in our tests."], "caution": "Some of these results are doubtful; see the notes after them.", "values": {"sites": {"C1": {"Vzz_1e21_V_per_m2": 2.92, "asymmetry": 0.93}, "C2": {"Vzz_1e21_V_per_m2": 1.32, "asymmetry": 0.16}, "C3": {"Vzz_1e21_V_per_m2": -2.85, "asymmetry": 0.97}, "C4": {"Vzz_1e21_V_per_m2": -3.56, "asymmetry": 0.62}, "C5": {"Vzz_1e21_V_per_m2": -3.49, "asymmetry": 0.61}, "C6": {"Vzz_1e21_V_per_m2": 1.52, "asymmetry": 0.45}, "C7": {"Vzz_1e21_V_per_m2": 1.65, "asymmetry": 0.42}, "C8": {"Vzz_1e21_V_per_m2": 1.35, "asymmetry": 0.9}, "C9": {"Vzz_1e21_V_per_m2": -1.4, "asymmetry": 0.84}, "C10": {"Vzz_1e21_V_per_m2": 3.13, "asymmetry": 0.21}, "C11": {"Vzz_1e21_V_per_m2": 3.17, "asymmetry": 0.21}, "C12": {"Vzz_1e21_V_per_m2": 1.43, "asymmetry": 0.3}, "H1": {"Vzz_1e21_V_per_m2": 2.86, "asymmetry": 0.09, "isotope": "2H", "quadrupole_coupling_size_MHz": 0.197, "highest_NQR_line_MHz": 0.153}, "H2": {"Vzz_1e21_V_per_m2": 3.62, "asymmetry": 0.19, "isotope": "2H", "quadrupole_coupling_size_MHz": 0.25, "highest_NQR_line_MHz": 0.199}, "H3": {"Vzz_1e21_V_per_m2": 2.86, "asymmetry": 0.09, "isotope": "2H", "quadrupole_coupling_size_MHz": 0.197, "highest_NQR_line_MHz": 0.153}, "H4": {"Vzz_1e21_V_per_m2": 3.77, "asymmetry": 0.17, "isotope": "2H", "quadrupole_coupling_size_MHz": 0.26, "highest_NQR_line_MHz": 0.206}, "H5": {"Vzz_1e21_V_per_m2": 2.86, "asymmetry": 0.1, "isotope": "2H", "quadrupole_coupling_size_MHz": 0.198, "highest_NQR_line_MHz": 0.153}, "H6": {"Vzz_1e21_V_per_m2": 3.56, "asymmetry": 0.19, "isotope": "2H", "quadrupole_coupling_size_MHz": 0.246, "highest_NQR_line_MHz": 0.196}, "H7": {"Vzz_1e21_V_per_m2": 2.86, "asymmetry": 0.1, "isotope": "2H", "quadrupole_coupling_size_MHz": 0.198, "highest_NQR_line_MHz": 0.153}, "H8": {"Vzz_1e21_V_per_m2": 3.41, "asymmetry": 0.18, "isotope": "2H", "quadrupole_coupling_size_MHz": 0.236, "highest_NQR_line_MHz": 0.188}, "H9": {"Vzz_1e21_V_per_m2": 2.82, "asymmetry": 0.05, "isotope": "2H", "quadrupole_coupling_size_MHz": 0.195, "highest_NQR_line_MHz": 0.149}, "H10": {"Vzz_1e21_V_per_m2": 2.82, "asymmetry": 0.05, "isotope": "2H", "quadrupole_coupling_size_MHz": 0.195, "highest_NQR_line_MHz": 0.149}, "N1": {"Vzz_1e21_V_per_m2": -8.69, "asymmetry": 0.2, "isotope": "14N", "quadrupole_coupling_size_MHz": 4.29, "highest_NQR_line_MHz": 3.44}, "N2": {"Vzz_1e21_V_per_m2": -8.43, "asymmetry": 0.23, "isotope": "14N", "quadrupole_coupling_size_MHz": 4.17, "highest_NQR_line_MHz": 3.37}, "S1": {"Vzz_1e21_V_per_m2": -27.5, "asymmetry": 0.62, "isotope": "33S", "quadrupole_coupling_size_MHz": 46.2, "highest_NQR_line_MHz": 24.5}, "S2": {"Vzz_1e21_V_per_m2": -27.7, "asymmetry": 0.63, "isotope": "33S", "quadrupole_coupling_size_MHz": 46.5, "highest_NQR_line_MHz": 24.7}, "Cl1": {"Vzz_1e21_V_per_m2": 35.0, "asymmetry": 0.16, "Vzz_axis": "towards a neighbouring C", "isotope": "35Cl", "quadrupole_coupling_size_MHz": 69.1, "highest_NQR_line_MHz": 34.7}, "Cl2": {"Vzz_1e21_V_per_m2": 35.1, "asymmetry": 0.14, "Vzz_axis": "towards a neighbouring C", "isotope": "35Cl", "quadrupole_coupling_size_MHz": 69.4, "highest_NQR_line_MHz": 34.8}}}, "structure": {"cell": {"a": 6.635, "b": 14.698, "c": 13.085, "beta": 96.59}, "sites": [["C", "4a", 0, -0.0073, 0], ["C", "4a", 0.028, 0.3615, 0.299], ["C", "4a", 0.0746, 0.4538, 0.2871], ["C", "4a", 0.1029, 0.1503, 0.0112], ["C", "4a", 0.1636, 0.2951, 0.276], ["C", "4a", 0.2018, 0.0325, 0.534], ["C", "4a", 0.2569, 0.4768, 0.2483], ["C", "4a", 0.306, 0.1267, 0.0424], ["C", "4a", 0.3504, 0.317, 0.242], ["C", "4a", 0.3492, 0.0335, 0.0537], ["C", "4a", 0.3914, 0.4095, 0.2282], ["C", "4a", 0.4534, 0.4141, 0.49], ["H", "4a", 0.2408, 0.1039, 0.543], ["H", "4a", 0.2115, 0.4473, 0.9499], ["H", "4a", 0.2934, 0.4521, 0.737], ["H", "4a", 0.3139, -0.0017, 0.8374], ["H", "4a", 0.2992, 0.3927, 0.4661], ["H", "4a", 0.3834, 0.3627, 0.9903], ["H", "4a", 0.3856, 0.158, 0.8257], ["H", "4a", 0.4573, 0.0834, 0.2879], ["H", "4a", 0.5043, 0.0132, 0.0786], ["H", "4a", 0.5339, 0.4278, 0.2005], ["N", "4a", 0.3539, 0.4295, 0.9779], ["N", "4a", 0.4513, 0.0202, 0.3187], ["S", "4a", 0.0352, 0.2644, 0.7215], ["S", "4a", 0.5015, 0.207, 0.0635], ["Cl", "4a", 0.0307, 0.2637, 0.998], ["Cl", "4a", 0.0937, 0.1828, 0.2921]], "relaxed_in": "r²SCAN+rVV10", "starting_structure": "a measured one from the Crystallography Open Database"}, "ground_state": {"method": "r²SCAN+rVV10", "program": "dft", "energy_above_hull_meV_per_atom": 269, "magnetic_order": "none"}, "notes_on_the_results": {"notes": ["By Löwdin's projections, Cl1's p orbital along the axis of Vzz holds 1.28 electrons, and the two across it 1.93 each on average; Cl2's p orbital along the axis of Vzz holds 1.28 electrons, and the two across it 1.93 each on average. These counts move charge from anions to cations, so they compare only between sites with like neighbours, and to about 0.03 electron. In our tests such counts followed large changes of a gradient, but not always those of about 10%.", "Where the asymmetry is near 1, Vzz's sign and axis say little.", "The remaining notes are on the crystal's structure and ground state.", "Its volume ends 5% smaller than in the measured structure from which it began. The calculation leaves out thermal and zero-point expansion."]}, "run_times": {"this_property": ["r²SCAN+rVV10 single point with electric field gradients (56 atoms, 75 k-points): 46 s on 16 vCPUs (Intel Xeon).", "r²SCAN+rVV10 single point (56 atoms, 75 k-points): 35 s on 16 vCPUs (AMD EPYC).", "Together these used 22 vCPU-minutes."]}}